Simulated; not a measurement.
{"material": "amorphous La₅₅Al₄₅ oxynitride with 40% N", "family": "amorphous high-κ oxides", "design": {"base": "La", "second": "Al", "second_percent": 45, "third": null, "third_percent": 0, "fourth": null, "fourth_percent": 0, "nitrogen": 40}, "nominal_atomic_percent": {"Al": 20.0, "La": 24.44, "N": 22.22, "O": 33.33}, "method": "One cell of this glass, which learned potentials quenched from the melt and DFT then relaxed. One cell's values scatter about the glass's. Springs kept the hot anions from pairing. So fast a quench leaves more disorder than a real glass has, and the composition may really crystallise or unmix. VASP then calculated the cells in r²SCAN+rVV10 at one k-point, without spin. A cell counts as relaxed if no force is over 0.15 eV/Å. A learned potential proposes how the ions follow a strain or a field, and directions in which it slides are pinned. That can leave one cell's modulus a fifth too high. The moduli are Voigt's averages, an upper bound. Neighbours are counted within 1.32 times the cation's usual distance to its three nearest anions, and their means are over the cations. The mean bond length averages each kind of bond's median. The formation energy is from the elements' crystals and molecules, whose runs had their own cutoff and k-meshes, with no correction. The electrons' responses are plain r²SCAN's. The spectrum is of independent electrons on a finer mesh, with the empty bands raised by HSE06's shift. Tauc's line is fitted where α is 30,000 to 200,000 per cm, and no gap is given where it ends well below the cells' lowest transitions. The index is at 633 nm, from ε∞ in a finite field, with that spectrum's dispersion.", "check_against_measurements": {"summary": "Against measurements on dense films and bulk glasses of oxides and oxynitrides, this method's mean error, and its root-mean-square error in a change, were: density 1% low and 5% (45 cases); Young's modulus 18% low and 21% (29 cases); index 1% high and 3% (34 cases); dielectric constant κ 3% low and 37% (76 cases); Tauc gap 13% low and 23% (31 cases, and 1 with no value). Over amorphous materials of all sorts, they were 1% high and 2% for 50 bond lengths, and 1% high and 13% for 53 coordination numbers. No formation energy or thermal conductivity was compared.", "properties": {"density": {"bar": "met", "least_change_taken_as_resolved": "12%"}, "Young's modulus": {"bar": "missed, with an error in a change of 21% (23% among films), against a bar of 11% and 64% for predicting no change", "least_change_taken_as_resolved": "26%"}, "refractive index": {"bar": "missed, with an error in a change of 4.1% among films, against a bar of 3.5% and 19% for predicting no change", "least_change_taken_as_resolved": "7%"}, "dielectric constant κ": {"bar": "missed, with an error in a change of 37% (45% among films), against a bar of 15% and 90% for predicting no change", "least_change_taken_as_resolved": "57%"}, "Tauc gap": {"bar": "missed, with an error in a change of 23%, against a bar of 9% and 39% for predicting no change", "least_change_taken_as_resolved": "26%"}, "mean bond length": {"bar": "missed, with an error in a change of 2.7% among films, against a bar of 2% and 22% for predicting no change", "least_change_taken_as_resolved": "4%"}, "mean coordination number": {"bar": "missed, with an error in a change of 13% (15% among films), against a bar of 10% and 69% for predicting no change", "least_change_taken_as_resolved": "17%"}}}, "known_limit": "In the comparison with measurements, five of nine films with much La or Zr had a calculated κ of 1.6 to 1.8 times the measured one, though two of LaLuO₃ had a third too little. So a rise in κ that comes from adding either may not be real.", "atoms_in_the_cell": {"Al": 20, "La": 24, "N": 22, "O": 33}, "density_g_per_cm3": 5.366, "youngs_modulus_gpa": 101.138, "mean_coordination": 5.545, "mean_bond_length_angstrom": 2.308, "formation_energy_ev_per_atom": -2.627, "bulk_modulus_gpa": 85.796, "shear_modulus_gpa": 38.794, "failures": [], "structure_from_the_learned_potential": {"cubic_cell_side_angstrom": 11.349, "positions_angstrom": {"Al": [[7.435, 3.209, 5.244], [9.588, 8.9, 6.499], [9.796, 3.417, 9.316], [2.979, 3.989, 7.715], [3.66, 3.871, 10.909], [11.346, 9.701, 2.142], [9.077, 8.454, 3.788], [7.773, 1.033, 9.705], [5.019, 2.712, 3.533], [6.416, 8.351, 5.113], [4.433, 6.214, 0.376], [5.11, 4.95, 5.488], [6.686, 7.186, 10.413], [0.584, 9.757, 4.574], [8.822, 1.108, 6.963], [3.936, 9.487, 6.48], [1.525, 5.996, 9.893], [10.311, 3.671, 6.384], [2.73, 0.89, 5.701], [4.703, 8.747, 0.899]], "La": [[10.687, 8.916, 9.72], [1.625, 7.418, 1.174], [2.108, 3.739, 4.718], [10.639, 0.672, 11.166], [10.544, 1.11, 3.778], [1.946, 1.854, 9.421], [6.444, 5.81, 2.743], [8.218, 9.811, 1.119], [4.375, 6.824, 8.296], [7.939, 2.763, 1.514], [5.049, 1.604, 7.45], [0.739, 6.894, 7.048], [6.619, 4.096, 9.805], [10.287, 5.52, 3.815], [6.076, 11.321, 3.944], [5.048, 0.7, 0.044], [0.884, 3.934, 1.059], [8.193, 6.068, 6.954], [0.236, 0.082, 7.163], [2.579, 0.753, 2.376], [9.383, 6.24, 0.378], [2.906, 9.72, 9.606], [3.5, 7.522, 4.159], [7.234, 9.517, 8.481]], "N": [[2.791, 5.551, 11.154], [1.306, 0.108, 4.748], [10.844, 8.689, 0.746], [0.708, 10.977, 9.565], [4.162, 3.559, 9.081], [8.78, 2.039, 8.606], [9.258, 10.598, 7.229], [4.903, 9.43, 4.931], [1.445, 7.735, 9.265], [5.81, 6.589, 5.011], [6.882, 1.987, 10.969], [2.69, 2.448, 0.293], [10.259, 9.872, 3.621], [5.023, 1.331, 2.274], [4.209, 1.563, 4.838], [6.622, 6.365, 8.765], [10.37, 1.841, 6.113], [4.933, 7.74, 10.655], [8.896, 4.318, 5.357], [6.757, 3.363, 3.536], [4.423, 7.199, 1.978], [2.387, 2.406, 6.901]], "O": [[0.166, 5.844, 11.023], [8.953, 0.721, 1.846], [8.822, 7.115, 2.616], [1.268, 5.735, 2.827], [7.599, 8.454, 6.444], [9.644, 7.529, 5.193], [5.111, 4.512, 0.414], [3.759, 0.509, 9.428], [10.112, 4.503, 7.954], [11.175, 2.785, 10.327], [8.097, 8.273, 10.526], [1.746, 5.053, 8.42], [4.844, 9.07, 7.946], [0.295, 4.772, 5.689], [3.161, 10.995, 6.899], [9.866, 4.3, 1.872], [3.61, 5.122, 6.452], [3.215, 9.711, 0.657], [0.465, 0.008, 1.726], [8.654, 10.945, 10.408], [8.824, 4.301, 10.505], [2.849, 8.037, 6.39], [1.06, 2.546, 3.029], [4.298, 4.387, 3.932], [6.171, 3.875, 6.405], [1.401, 8.912, 3.182], [7.424, 9.095, 3.798], [7.037, 6.103, 0.428], [6.486, 0.278, 8.718], [7.421, 1.452, 5.826], [0.125, 9.155, 6.172], [5.963, 9.956, 1.203], [9.883, 7.685, 7.833]]}}, "structure_relaxed_by_dft": {"cubic_cell_side_angstrom": 11.338, "positions_angstrom": {"Al": [[7.442, 3.218, 5.259], [9.579, 8.914, 6.485], [9.742, 3.425, 9.325], [2.981, 3.973, 7.692], [3.719, 3.85, 10.907], [11.333, 9.689, 2.163], [9.111, 8.391, 3.792], [7.758, 0.983, 9.667], [5.022, 2.78, 3.468], [6.421, 8.352, 5.086], [4.483, 6.184, 0.39], [5.156, 4.93, 5.502], [6.664, 7.171, 10.427], [0.575, 9.737, 4.586], [8.803, 1.124, 6.943], [3.946, 9.461, 6.42], [1.544, 5.982, 9.903], [10.332, 3.694, 6.414], [2.676, 0.927, 5.651], [4.691, 8.732, 0.92]], "La": [[10.652, 8.936, 9.729], [1.652, 7.416, 1.17], [2.149, 3.754, 4.675], [10.607, 0.68, 11.22], [10.491, 1.134, 3.792], [1.916, 1.875, 9.455], [6.519, 5.868, 2.81], [8.213, 9.746, 1.154], [4.351, 6.802, 8.306], [7.762, 2.757, 1.466], [4.935, 1.477, 7.537], [0.715, 6.886, 7.064], [6.613, 3.955, 9.496], [10.307, 5.451, 3.807], [6.125, 11.296, 3.853], [5.022, 0.683, 0.077], [0.895, 3.926, 1.07], [8.178, 6.079, 6.928], [0.224, 0.08, 7.168], [2.581, 0.748, 2.441], [9.356, 6.201, 0.371], [2.899, 9.694, 9.612], [3.497, 7.388, 4.168], [7.24, 9.446, 8.464]], "N": [[2.829, 5.518, 11.145], [1.265, 0.102, 4.762], [10.799, 8.719, 0.745], [0.709, 11.0, 9.586], [4.142, 3.515, 9.072], [8.673, 2.094, 8.569], [9.252, 10.617, 7.219], [4.917, 9.412, 4.876], [1.446, 7.727, 9.287], [5.874, 6.579, 5.098], [6.819, 1.951, 10.877], [2.734, 2.433, 0.326], [10.239, 9.843, 3.638], [5.293, 1.409, 2.238], [3.919, 1.656, 4.521], [6.605, 6.332, 8.781], [10.374, 1.865, 6.15], [4.91, 7.746, 10.649], [8.909, 4.319, 5.386], [6.728, 3.498, 3.59], [4.372, 7.197, 1.982], [2.421, 2.376, 6.916]], "O": [[0.193, 5.846, 11.045], [8.849, 0.726, 1.897], [8.907, 7.057, 2.62], [1.29, 5.702, 2.834], [7.642, 8.496, 6.38], [9.678, 7.486, 5.207], [5.209, 4.504, 0.327], [3.737, 0.506, 9.386], [10.109, 4.523, 7.986], [11.101, 2.779, 10.335], [8.078, 8.27, 10.493], [1.787, 5.062, 8.425], [4.832, 9.049, 7.907], [0.331, 4.777, 5.728], [3.279, 11.039, 6.788], [9.822, 4.263, 1.864], [3.635, 5.101, 6.444], [3.22, 9.725, 0.657], [0.451, 0.016, 1.774], [8.671, 10.938, 10.401], [8.718, 4.296, 10.491], [2.808, 8.054, 6.364], [0.983, 2.564, 3.035], [4.306, 4.476, 3.924], [6.197, 3.856, 6.468], [1.398, 8.9, 3.189], [7.433, 8.985, 3.716], [6.995, 6.293, 0.585], [6.486, 0.205, 8.689], [7.452, 1.441, 5.731], [0.114, 9.148, 6.192], [5.951, 9.939, 1.249], [9.831, 7.72, 7.85]]}}, "run_times": ["melt and quench on the learned potential PET-MAD-S 1.6 (with VASP's single points, to correct its pressure), 6 runs (99 atoms): 5,556 to 8,285 s each on 4 vCPUs (AMD EPYC).", "r²SCAN+rVV10 relaxation in VASP, 6 runs (99 atoms): 532 to 1,629 s each on 16 vCPUs (AMD EPYC).", "r²SCAN response to a field in VASP, 4 runs (99 atoms): 2,851 to 3,689 s each on 16 vCPUs (AMD EPYC).", "r²SCAN+rVV10 force constants in VASP, 4 runs (99 atoms): 810 to 1,545 s each on 16 vCPUs (AMD EPYC).", "r²SCAN+rVV10 elastic constants in VASP, 6 runs (99 atoms): 1,373 to 2,119 s each on 16 vCPUs (AMD EPYC, Intel Xeon).", "HSE06 levels in VASP, 4 runs (99 atoms): 320 to 475 s each on 16 vCPUs (AMD EPYC).", "r²SCAN optical spectrum in VASP, 4 runs (99 atoms): 683 to 1,779 s each on 16 vCPUs (AMD EPYC, Intel Xeon)."]}